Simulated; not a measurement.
{"material": "amorphous Sn₅₈In₄₂ oxide", "family": "amorphous oxide semiconductors", "design": {"base": "In", "second": "Sn", "second_percent": 58, "third": null, "third_percent": 0, "fourth": null, "fourth_percent": 0}, "nominal_atomic_percent": {"In": 15.05, "O": 64.16, "Sn": 20.79}, "method": "One cell of this glass, which learned potentials quenched from the melt and DFT then relaxed. One cell's values scatter about the glass's. Springs kept the hot anions from pairing. So fast a quench leaves more disorder than a real glass has, and the composition may really crystallise or unmix. VASP then calculated the cells in r²SCAN+rVV10 at one k-point, without spin. A cell counts as relaxed if no force is over 0.15 eV/Å. A learned potential proposes how the ions follow a strain or a field, and directions in which it slides are pinned. That can leave one cell's modulus a fifth too high. The moduli are Voigt's averages, an upper bound. Neighbours are counted within 1.32 times the cation's usual distance to its three nearest anions, and their means are over the cations. The mean bond length averages each kind of bond's median. The formation energy is from the elements' crystals and molecules, whose runs had their own cutoff and k-meshes, with no correction. The electrons' responses are plain r²SCAN's. ε∞ is from our DFT code, by perturbation theory on a 3×3×3 mesh, with the cells as VASP had relaxed them. The ions' part of κ is VASP's, with Born charges from a finite field at one k-point. The spectrum is VASP's, of independent electrons on a 3×3×3 mesh, with the empty bands raised by HSE06's shift. Tauc's line is fitted where α is 30,000 to 200,000 per cm, and no gap is given where it ends well below the cells' lowest transitions. The index is at 633 nm, from our DFT code's ε∞, with that spectrum's dispersion.", "check_against_measurements": {"summary": "Against measurements on dense films and bulk glasses of oxides and oxynitrides, this method's mean error, and its root-mean-square error in a change, were: density 1% low and 5% (45 cases); Young's modulus 18% low and 21% (29 cases); index 1% high and 3% (34 cases); dielectric constant κ 3% low and 37% (76 cases); Tauc gap 13% low and 23% (31 cases, and 1 with no value). Over amorphous materials of all sorts, they were 1% high and 2% for 50 bond lengths, and 1% high and 13% for 53 coordination numbers. No formation energy or thermal conductivity was compared. Those cases had ε∞ from VASP's finite field at one k-point, so the index and κ with our DFT code's ε∞ haven't been compared with measurements.", "properties": {"density": {"bar": "met", "least_change_taken_as_resolved": "12%"}, "Young's modulus": {"bar": "missed, with an error in a change of 21% (23% among films), against a bar of 11% and 64% for predicting no change", "least_change_taken_as_resolved": "26%"}, "refractive index": {"bar": "missed, with an error in a change of 4.1% among films, against a bar of 3.5% and 19% for predicting no change", "least_change_taken_as_resolved": "7%"}, "dielectric constant κ": {"bar": "missed, with an error in a change of 37% (45% among films), against a bar of 15% and 90% for predicting no change", "least_change_taken_as_resolved": "57%"}, "mean bond length": {"bar": "missed, with an error in a change of 2.7% among films, against a bar of 2% and 22% for predicting no change", "least_change_taken_as_resolved": "4%"}, "mean coordination number": {"bar": "missed, with an error in a change of 13% (15% among films), against a bar of 10% and 69% for predicting no change", "least_change_taken_as_resolved": "17%"}}}, "atoms_in_the_cell": {"In": 16, "O": 66, "Sn": 21}, "density_g_per_cm3": 6.634, "youngs_modulus_gpa": 121.381, "mean_coordination": 5.757, "mean_bond_length_angstrom": 2.104, "formation_energy_ev_per_atom": -1.769, "static_dielectric_constant": 15.045, "refractive_index": 2.146, "bulk_modulus_gpa": 111.72, "shear_modulus_gpa": 46.015, "electronic_dielectric_constant": 4.337, "hse06_gap_between_levels_at_gamma_ev": 2.13, "failures": [], "structure_from_the_learned_potential": {"cubic_cell_side_angstrom": 11.062, "positions_angstrom": {"In": [[6.061, 2.4, 8.684], [10.039, 2.707, 7.447], [10.804, 9.116, 10.361], [1.418, 10.666, 2.305], [10.051, 4.346, 1.989], [3.7, 0.228, 10.568], [1.707, 5.306, 4.039], [5.282, 10.648, 7.663], [2.574, 2.792, 1.783], [0.697, 5.547, 7.022], [0.053, 8.729, 5.114], [6.675, 8.232, 5.908], [8.263, 10.671, 9.378], [0.104, 1.654, 10.656], [2.559, 8.289, 8.392], [9.293, 5.865, 4.915]], "O": [[0.601, 4.144, 5.3], [8.959, 0.834, 7.753], [6.935, 1.59, 1.969], [1.984, 9.112, 6.506], [10.92, 6.847, 5.68], [5.188, 6.904, 2.494], [10.458, 10.059, 6.507], [1.445, 9.832, 4.151], [8.701, 10.617, 2.055], [7.658, 8.164, 1.197], [3.103, 4.936, 9.364], [10.931, 0.879, 3.092], [1.63, 6.065, 0.806], [10.503, 4.735, 10.997], [0.167, 1.546, 6.164], [1.296, 1.326, 8.751], [5.026, 10.28, 0.753], [5.444, 1.575, 6.773], [3.189, 3.427, 7.024], [10.659, 5.919, 3.148], [9.505, 2.485, 0.985], [7.537, 3.099, 7.287], [5.321, 1.526, 4.236], [3.359, 4.571, 2.849], [4.432, 1.896, 1.368], [9.653, 4.691, 6.862], [5.347, 6.581, 5.454], [6.37, 0.416, 9.344], [2.159, 7.136, 3.054], [6.419, 4.0, 2.963], [1.693, 3.219, 10.804], [10.267, 8.541, 3.173], [2.524, 5.98, 5.958], [1.101, 9.084, 1.003], [8.292, 9.315, 4.933], [0.769, 4.018, 8.433], [2.43, 2.084, 4.041], [6.331, 7.223, 10.377], [3.82, 9.961, 8.955], [10.238, 7.356, 0.355], [4.759, 4.847, 0.482], [2.917, 0.457, 6.315], [9.658, 2.57, 9.436], [7.213, 9.827, 7.288], [1.028, 6.794, 8.821], [6.821, 3.161, 10.497], [8.066, 1.196, 4.817], [5.699, 4.866, 8.185], [4.121, 1.975, 9.468], [7.497, 4.643, 5.198], [0.86, 3.563, 2.599], [8.346, 5.461, 9.311], [4.212, 7.016, 8.105], [5.001, 3.906, 5.356], [8.04, 6.89, 6.652], [1.071, 9.692, 8.902], [3.96, 7.465, 0.167], [6.22, 9.496, 2.909], [10.002, 11.02, 10.518], [8.833, 8.646, 9.604], [4.933, 9.477, 5.893], [7.77, 6.993, 3.818], [3.625, 10.61, 3.176], [9.478, 3.082, 3.675], [1.958, 0.822, 0.708], [8.18, 5.197, 0.937]], "Sn": [[6.742, 2.688, 5.291], [4.232, 5.358, 6.72], [0.418, 7.425, 1.951], [6.191, 5.718, 3.858], [0.396, 2.423, 4.301], [8.609, 10.835, 6.168], [5.409, 0.3, 2.549], [5.653, 8.376, 1.075], [1.069, 10.98, 7.297], [8.727, 3.861, 10.546], [5.909, 3.287, 1.216], [7.717, 5.131, 7.42], [3.784, 2.169, 5.516], [3.467, 6.172, 1.676], [3.214, 9.903, 5.029], [4.808, 6.022, 9.813], [8.263, 8.931, 2.953], [8.911, 1.38, 2.64], [2.512, 2.968, 8.86], [8.347, 6.99, 10.742], [1.129, 5.238, 10.135]]}}, "structure_relaxed_by_dft": {"cubic_cell_side_angstrom": 11.047, "positions_angstrom": {"In": [[6.048, 2.406, 8.662], [10.02, 2.703, 7.429], [10.795, 9.079, 10.32], [1.417, 10.649, 2.298], [10.031, 4.335, 1.994], [3.7, 0.236, 10.551], [1.696, 5.317, 4.044], [5.275, 10.632, 7.646], [2.572, 2.797, 1.777], [0.689, 5.559, 7.024], [0.038, 8.722, 5.101], [6.668, 8.227, 5.886], [8.237, 10.648, 9.373], [0.106, 1.627, 10.638], [2.564, 8.282, 8.388], [9.282, 5.848, 4.902]], "O": [[0.606, 4.13, 5.307], [8.945, 0.835, 7.756], [6.927, 1.588, 1.969], [1.994, 9.082, 6.496], [10.908, 6.837, 5.663], [5.182, 6.9, 2.491], [10.451, 10.037, 6.52], [1.422, 9.854, 4.159], [8.688, 10.595, 2.05], [7.64, 8.137, 1.199], [3.092, 4.942, 9.366], [10.906, 0.871, 3.094], [1.631, 6.052, 0.816], [10.476, 4.738, 10.99], [0.166, 1.533, 6.149], [1.301, 1.329, 8.731], [5.033, 10.267, 0.745], [5.436, 1.57, 6.758], [3.194, 3.426, 7.021], [10.654, 5.912, 3.144], [9.486, 2.47, 0.984], [7.53, 3.092, 7.267], [5.313, 1.515, 4.227], [3.35, 4.572, 2.858], [4.426, 1.895, 1.363], [9.643, 4.694, 6.858], [5.335, 6.579, 5.44], [6.353, 0.425, 9.334], [2.168, 7.152, 3.054], [6.407, 3.985, 2.963], [1.685, 3.218, 10.794], [10.255, 8.526, 3.156], [2.518, 5.978, 5.957], [1.104, 9.072, 0.988], [8.311, 9.293, 4.929], [0.766, 4.022, 8.42], [2.43, 2.087, 4.031], [6.318, 7.214, 10.351], [3.823, 9.946, 8.946], [10.221, 7.333, 0.354], [4.753, 4.843, 0.485], [2.916, 0.449, 6.289], [9.66, 2.569, 9.42], [7.205, 9.808, 7.279], [1.018, 6.803, 8.83], [6.808, 3.157, 10.475], [8.053, 1.18, 4.815], [5.689, 4.852, 8.177], [4.115, 1.985, 9.462], [7.486, 4.64, 5.184], [0.849, 3.551, 2.59], [8.328, 5.447, 9.301], [4.212, 7.006, 8.089], [4.996, 3.908, 5.345], [8.022, 6.891, 6.648], [1.084, 9.693, 8.89], [3.944, 7.468, 0.168], [6.213, 9.48, 2.924], [9.986, 10.984, 10.498], [8.809, 8.623, 9.587], [4.933, 9.463, 5.873], [7.761, 6.982, 3.809], [3.62, 10.582, 3.16], [9.45, 3.082, 3.687], [1.959, 0.823, 0.704], [8.142, 5.182, 0.942]], "Sn": [[6.738, 2.683, 5.273], [4.229, 5.356, 6.705], [0.421, 7.42, 1.941], [6.181, 5.709, 3.848], [0.396, 2.416, 4.295], [8.608, 10.811, 6.173], [5.406, 0.296, 2.545], [5.643, 8.367, 1.071], [1.079, 10.966, 7.279], [8.713, 3.845, 10.534], [5.906, 3.282, 1.209], [7.709, 5.128, 7.408], [3.781, 2.168, 5.506], [3.465, 6.169, 1.68], [3.209, 9.868, 5.011], [4.798, 6.017, 9.798], [8.253, 8.914, 2.948], [8.897, 1.373, 2.64], [2.507, 2.974, 8.851], [8.331, 6.972, 10.728], [1.117, 5.23, 10.128]]}}, "run_times": ["melt and quench on the learned potential PET-MAD-S 1.6, 2 runs (98 atoms): 6,487 to 17,999 s each on 4 vCPUs (AMD EPYC).", "melt and quench on the learned potential PET-MAD-S 1.6, 2 runs (103 atoms): 4,149 to 4,386 s each on 16 vCPUs (AMD EPYC, Intel Xeon).", "r²SCAN response to a field in our DFT code, 4 runs (98 to 103 atoms): 29 to 40 s each on one H100."]}